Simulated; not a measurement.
{"formula": "V2O3", "space_group": "C2/c", "property": "a calculation that gave no result", "of": {"calculation": "a search for hops corrected by DFT", "settings": {"ion": "O", "by": "vacancy", "directions": 1}}, "method": {"name": "a search for hops corrected by DFT, for the crystal as relaxed in r²SCAN+U (U = 1 eV on V)", "program": "UPET 0.3.1, and the DFT code"}, "notes": ["The remaining notes are on the crystal's structure and ground state.", "In our tests on oxides, the gap in r²SCAN with a U missed measured ones by 0.5 eV on average, and was about as often too wide as too narrow.", "r²SCAN+U can choose the wrong magnetic order, or give one to a crystal that really has none.", "With a U, an order of the d orbitals can distort a crystal far more than it really does."], "caution": "The crystal's structure or ground state is in some doubt; see the notes after the results.", "structure": {"cell": {"a": 8.631, "b": 5.074, "c": 5.545, "beta": 123.34}, "sites": [["V", "8f", 0.0955, 0.2469, 0.0482], ["O", "4e", 0, 0.0697, 0.25], ["O", "8f", 0.1527, 0.4001, 0.7579]], "relaxed_in": "r²SCAN+U (U = 1 eV on V)", "starting_structure": "a measured one from the Crystallography Open Database"}, "ground_state": {"method": "r²SCAN+U", "program": "dft", "energy_above_hull_meV_per_atom": 0, "magnetic_order": "antiferromagnetic", "kind_of_order_is_decided_in_this_method": false}, "notes_on_the_results": {"notes": ["No barrier is given for O by vacancies, since DFT didn't settle the saddle in 10 steps from the learned potential's structure. The search ran in the learned potential PET-OMat, in a supercell of 80 atoms that repeats every 10.0 Å, with the crystal's lattice held. The vacancy is made by removing O²⁻, against a uniform background charge. As the potential relaxes it in this supercell, without DFT, the vacancy is lowest at O2. It is 0.14 eV higher at O1. In r²SCAN+U, O2 is the lowest, and O1 is 0.15 eV higher. Energies are counted from the vacancy's lowest form, and the potential's values, in the same supercell, are in brackets. Those values and all of the potential's other figures below come from structures that the potential relaxed and DFT didn't. The vacancy's hops calculated in r²SCAN+U are one from O2 to O2, of 2.59 Å along a, with its saddle at 0.34 eV (0.87); one from O2 to O1, of 2.71 Å, at 0.58 eV (1.00); one from O2 to O1, of 2.90 Å, at 1.15 eV (1.35); one from O2 to O1, of 2.86 Å, at 1.20 eV (1.10); one from O2 to O2, of 2.95 Å in the bc plane, at 1.27 eV (1.30). DFT's steps broke off before they had settled the saddle at 0.58 eV, so that energy is only the last step's, and is no result. The potential's own energies, on structures that it relaxed and DFT didn't, give 1.10 eV in this supercell. Taken as they stand, DFT's give a path along c at 1.15 eV. That figure comes from a run that broke down, so it is no result. In the supercell the potential has 1.10 eV for the saddle that limits its own easiest path, and on the same structures, with no atom moved, a second potential, MACE-MPA-0, has 0.92 eV.", "The remaining notes are on the crystal's structure and ground state.", "The crystal's relaxation began in space group R-3c with 10 atoms in the primitive cell, and didn't keep that symmetry.", "The magnetic order is undecided, since the states that were compared may fill their orbitals differently.", "Against the structure on which the magnetic orders were first compared, the lowest one's relaxation strains the crystal by up to 2.5% and shifts atoms by up to 0.07 Å."]}, "run_times": {"this_calculation": ["The learned potential PET-OMat, relaxations and nudged elastic bands for a vacancy's hops, then single points of the smaller cell in MACE-MPA-0 (79 atoms, at least 9 paths, minima and saddles relaxed again with 319 atoms): 2.6 min on 16 vCPUs (Intel Xeon).", "The learned potential PET-OMat, finite-difference Hessian to precondition DFT's steps, 7 runs (79 atoms): 39 to 62 s each on 4 vCPUs, summing to 5.4 min.", "r²SCAN+U single point, 39 runs (79 atoms, 9 k-points, spin-polarised, charged cell): 61 s to 6.2 min each on 16 vCPUs, summing to 78 min.", "Together these used 22 vCPU-hours."]}}